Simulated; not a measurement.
{"formula": "W5Si3", "space_group": "I4/mcm", "property": "surface energy and work function", "of": {"face": "(1 0 1)", "termination": "W, with Si at 0.41 Å beneath it as cut"}, "method": {"name": "r²SCAN on a slab", "program": "dft", "known_error": "In our r²SCAN tests, work functions were 0.2 eV too low on average and up to 0.7 (37 faces of 16 crystals), and five elements' mean surface energies within 21% of measurement; compounds' are untested."}, "notes": ["The surface stress is rough: in our test on one face of a metal, it went from 0.8 to 1.9 N/m with the mesh and the thickness.", "The cut breaks 30.8 W–Si (2.56 to 2.82 Å), 28.8 W–W (2.47 to 3.21 Å) and 1.9 Si–Si (2.47 Å) bonds per nm², for the two new faces together.", "The slab is bare and stoichiometric. A learned potential (PET-OMat) chose its cut and starting positions, from which r²SCAN relaxed it. A reconstruction may have been missed, and no other thickness was tried.", "The values leave out spin–orbit coupling."], "values": {"surface_energy_J_per_m2": 2.32, "work_function_eV": 4.68, "tensile_surface_stress_averaged_over_directions_N_per_m": 3.1, "outer_atoms_move_out_from_slab_middle_A": {"W": -0.43}}, "structure": {"cell": {"a": 9.621, "c": 4.937}, "sites": [["W", "4b", 0, 0.5, 0.25], ["W", "16k", 0.0755, 0.2236, 0], ["Si", "4a", 0, 0, 0.25], ["Si", "8h", 0.1678, 0.6678, 0]], "relaxed_in": "r²SCAN", "starting_structure": "a calculated one from the Materials Project", "slab": {"atoms": 48, "thickness_A": 13.2, "surface_cell": {"a": 7.24, "b": 7.24, "gamma": 83.3}}}, "ground_state": {"method": "r²SCAN", "program": "dft", "energy_above_hull_meV_per_atom": 20, "magnetic_order": "none"}, "run_times": {"this_property": ["The learned potential PET-OMat, first guess at the structure, which DFT may not use (16 atoms): 8 s on 4 vCPUs (AMD EPYC).", "The learned potential PET-OMat, screening and relaxations of candidate slabs, 3 runs (at most 112 atoms): from 54 s (1 face) to 4.2 min (12 faces) on 16 vCPUs, summing to 7.0 min.", "r²SCAN relaxation in a fixed cell, 4 runs (cell with vacuum): from 7.1 min (32 atoms, 64 k-points, 5 steps) to 10 min (64 atoms, 20 k-points, 5 steps) on 16 vCPUs, summing to 36 min.", "r²SCAN single point, 8 runs: from 25 s (16 atoms, 960 k-points) to 3.6 min (64 atoms, 48 k-points, cell with vacuum) on 16 vCPUs, summing to 11 min.", "Together these used 14 vCPU-hours.", "These runs were for 4 cuts of its faces together."]}}